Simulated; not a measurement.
{"material": "amorphous Dy₀.₈Zn₀.₂O₁.₄ on InP", "family": "amorphous insulators on silicon, germanium and other cubic channels", "design": {"channel": "InP", "host": "Dy", "guest": "Zn", "share": 0.2, "nitrogen": 0}, "what": "one periodic stack of amorphous Dy₀.₈Zn₀.₂O₁.₄ and InP(001), with two interfaces", "formula": "Dy48In48Zn12O96P40", "method": "A stack is periodic, with two abrupt interfaces on InP(001), and has no native oxide, interlayer, hydrogen or fixed charge. Both of the channel's faces end in In. The insulator has just enough extra anions to take the electrons of the faces' cut bonds. The insulator was melted and quenched between the faces by the learned potential PET-MAD, with every mass set to 25 u, under restraints that keep the channel whole, its back bonds free of anions, the anions apart and the film unpolarised. Then r²SCAN relaxed it for up to about eight steps at one k-point, with the channel's inner planes held, and lined up the two sides by the potentials at their atoms. The insulator's edges are medians over 6 cells of the glass alone, which PET-MAD quenched and r²SCAN relaxed. They are from PBE0 with 1/ε∞ of exact exchange, in one snapshot of PET-MAD's zero-point and 300 K vibrations. The channel's edges are HSE06's at r²SCAN's lattice, with the valence edge raised as spin–orbit coupling raises r²SCAN's. The code is our DFT code, but for the channel's lattice and spin–orbit shift and the glass's ε∞, which are VASP's.", "check_against_measurements": {"summary": "This method failed its check, against internal photoemission from one group on 12 channels and photoemission from seven groups on silicon. Between channels, a change in the insulator's conduction edge over the channel's valence edge was 0.68 eV off (root mean square), where 0.5 was allowed and predicting no change gives 0.70. A change of insulator was 0.69 eV off for electrons, against 0.64, and 0.87 for holes, against 0.92. Without silica, both were about twice as far off as predicting no change. Against internal photoemission, the conduction edges of insulators other than silica lay 0.5 eV too low on silicon, on average, and 0.5 eV too high on germanium. Barriers for holes were 0.7 eV too high on average, and Al₂O₃'s and HfO₂'s on silicon 0.9 to 2.3 eV too high. Nine of the alloy channels weren't compared, SiGe among them. The channel's gap, which the barrier for electrons subtracts, is unchecked, as are the density, the permittivity and the bonds.", "properties": {}}, "known_limit": "Where our DFT code holds a lanthanide's 4f shell in the core, it uses pslibrary's PAW files with an added f projector. That projector was set by agreement with VASP, so a repeat in VASP isn't wholly independent.", "caveats": ["The potential feels no long-range field, and it sets where the ions near the interface end up, and so the interface's dipole. Melting eight pairs again in r²SCAN moved their mean barriers by up to 0.7 eV, and the standard errors leave that out.", "A stack has a gap if r²SCAN gives it over 0.3 eV at its one k-point. The others are averaged in, and the mean is unsound if they are the majority.", "The learned potential treated Dy as Y. DFT has Dy with its 4f shell in the core, so the edges leave out any 4f levels.", "By our own rule, a cell is partly crystallised if its cations' strongest Bragg peak is over half a perfect crystal's. Glassy ones have 0.15 to 0.4 of it, and some lie between.", "The hybrid's gaps of these glasses can miss those of real films by about 2 eV either way. Silica's is 9.9 eV against a measured 8.9 (Afanas'ev and Stesmans, 2000)."], "this_stack": {"electron_barrier_ev": 1.829, "hole_barrier_ev": 1.932, "r2scan_gap_at_one_k_point_ev": 1.65}, "mean_of_all_stacks": {"electron_barrier_ev": 1.962, "hole_barrier_ev": 1.799, "percent_with_a_gap": 100.0}, "partly_crystallised": false, "strongest_bragg_peak_of_the_cations": 0.409, "mean_atom_of_the_channel_faces": {"bonds_to_insulator_anions": 2.25, "bonds_to_insulator_cations": 0.062, "bonds_along_the_face": 0.0, "share_with_under_four_bonds": 0.0}, "largest_force_left_ev_angstrom": 0.162, "quench_ps": 13.8, "structure_from_learned_potential": {"lattice_angstrom": [[11.81, 0.0, 0.0], [0.0, 11.81, 0.0], [0.0, 0.0, 33.978]], "sites_fractional": [["In", 0.0178, 0.9967, 0.4371], ["In", 0.2349, 0.246, 0.4345], ["In", 0.0054, 0.5094, 0.4436], ["In", 0.2377, 0.7166, 0.4448], ["In", 0.5268, 0.012, 0.4231], ["In", 0.753, 0.2592, 0.4396], ["In", 0.5177, 0.5056, 0.4304], ["In", 0.749, 0.7358, 0.4302], ["P", 0.1202, 0.3815, 0.3921], ["P", 0.3704, 0.1277, 0.392], ["P", 0.1353, 0.8629, 0.396], ["P", 0.377, 0.6303, 0.3936], ["P", 0.6353, 0.3726, 0.3886], ["P", 0.8731, 0.119, 0.3964], ["P", 0.6341, 0.868, 0.3856], ["P", 0.8878, 0.6225, 0.3921], ["In", 0.9979, 0.2486, 0.3505], ["In", 0.248, 0.9969, 0.3486], ["In", 0.0052, 0.7536, 0.3481], ["In", 0.2504, 0.5009, 0.3493], ["In", 0.5006, 0.2527, 0.3476], ["In", 0.7569, 0.0061, 0.3469], ["In", 0.4961, 0.7483, 0.3464], ["In", 0.7556, 0.5025, 0.3471], ["P", 0.125, 0.125, 0.3041], ["P", 0.375, 0.375, 0.3041], ["P", 0.125, 0.625, 0.3041], ["P", 0.375, 0.875, 0.3041], ["P", 0.625, 0.125, 0.3041], ["P", 0.875, 0.375, 0.3041], ["P", 0.625, 0.625, 0.3041], ["P", 0.875, 0.875, 0.3041], ["In", 0.0, 0.0, 0.2607], ["In", 0.25, 0.25, 0.2607], ["In", 0.0, 0.5, 0.2607], ["In", 0.25, 0.75, 0.2607], ["In", 0.5, 0.0, 0.2607], ["In", 0.75, 0.25, 0.2607], ["In", 0.5, 0.5, 0.2607], ["In", 0.75, 0.75, 0.2607], ["P", 0.125, 0.375, 0.2172], ["P", 0.375, 0.125, 0.2172], ["P", 0.125, 0.875, 0.2172], ["P", 0.375, 0.625, 0.2172], ["P", 0.625, 0.375, 0.2172], ["P", 0.875, 0.125, 0.2172], ["P", 0.625, 0.875, 0.2172], ["P", 0.875, 0.625, 0.2172], ["In", 0.0, 0.25, 0.1738], ["In", 0.25, 0.0, 0.1738], ["In", 0.0, 0.75, 0.1738], ["In", 0.25, 0.5, 0.1738], ["In", 0.5, 0.25, 0.1738], ["In", 0.75, 0.0, 0.1738], ["In", 0.5, 0.75, 0.1738], ["In", 0.75, 0.5, 0.1738], ["P", 0.125, 0.125, 0.1303], ["P", 0.375, 0.375, 0.1303], ["P", 0.125, 0.625, 0.1303], ["P", 0.375, 0.875, 0.1303], ["P", 0.625, 0.125, 0.1303], ["P", 0.875, 0.375, 0.1303], ["P", 0.625, 0.625, 0.1303], ["P", 0.875, 0.875, 0.1303], ["In", 0.0025, 0.9982, 0.0873], ["In", 0.258, 0.2488, 0.0864], ["In", 0.0002, 0.4986, 0.0865], ["In", 0.2514, 0.7501, 0.0884], ["In", 0.5051, 0.9974, 0.087], ["In", 0.7554, 0.2492, 0.0863], ["In", 0.5055, 0.4937, 0.0866], ["In", 0.7556, 0.7453, 0.0877], ["P", 0.1334, 0.3777, 0.0438], ["P", 0.3953, 0.1323, 0.0424], ["P", 0.1318, 0.8767, 0.0444], ["P", 0.3814, 0.6284, 0.0471], ["P", 0.639, 0.3777, 0.0407], ["P", 0.8827, 0.1235, 0.0421], ["P", 0.6374, 0.875, 0.0454], ["P", 0.8771, 0.6243, 0.0421], ["In", 0.0362, 0.2247, 0.004], ["In", 0.2705, 0.9957, 0.0049], ["In", 0.0025, 0.7556, 0.0019], ["In", 0.2368, 0.5286, 0.0045], ["In", 0.5505, 0.2215, 0.9983], ["In", 0.766, 0.9865, 0.9999], ["In", 0.51, 0.7488, 0.0045], ["In", 0.7378, 0.5237, 0.9953], ["O", 0.0187, 0.2919, 0.9487], ["Dy", 0.6781, 0.2347, 0.5416], ["O", 0.5449, 0.544, 0.6926], ["O", 0.8114, 0.04, 0.8844], ["Dy", 0.4228, 0.9012, 0.7887], ["Dy", 0.2175, 0.9175, 0.8714], ["O", 0.6669, 0.3437, 0.488], ["O", 0.6668, 0.8539, 0.8222], ["O", 0.7729, 0.3751, 0.7836], ["Zn", 0.9192, 0.8669, 0.6023], ["O", 0.5447, 0.4986, 0.804], ["Dy", 0.2158, 0.6557, 0.9192], ["O", 0.7288, 0.8248, 0.4815], ["O", 0.0053, 0.0131, 0.5906], ["O", 0.3123, 0.5327, 0.7232], ["Dy", 0.9193, 0.1829, 0.5813], ["O", 0.1555, 0.1113, 0.9793], ["Dy", 0.7282, 0.2344, 0.7434], ["Dy", 0.117, 0.9178, 0.5435], ["Dy", 0.4097, 0.1755, 0.8668], ["O", 0.6713, 0.6139, 0.5432], ["Dy", 0.8477, 0.543, 0.7728], ["O", 0.7431, 0.1501, 0.5971], ["O", 0.2934, 0.5088, 0.6383], ["Dy", 0.2871, 0.381, 0.6869], ["O", 0.4065, 0.8892, 0.9845], ["Dy", 0.4023, 0.645, 0.6693], ["O", 0.3279, 0.0323, 0.7517], ["O", 0.3127, 0.0538, 0.9109], ["O", 0.4133, 0.3904, 0.4602], ["Dy", 0.0118, 0.6907, 0.8479], ["Dy", 0.448, 0.4392, 0.9136], ["Zn", 0.5707, 0.3907, 0.7005], ["O", 0.2362, 0.7973, 0.4995], ["O", 0.5551, 0.2993, 0.8688], ["O", 0.6057, 0.3472, 0.5929], ["Dy", 0.9386, 0.9123, 0.9108], ["Dy", 0.9722, 0.078, 0.7439], ["O", 0.1854, 0.7575, 0.8289], ["O", 0.0039, 0.6425, 0.7806], ["O", 0.3232, 0.5503, 0.8786], ["O", 0.7214, 0.3345, 0.6804], ["O", 0.3977, 0.9959, 0.6782], ["Zn", 0.3268, 0.9303, 0.4929], ["Dy", 0.6214, 0.667, 0.815], ["Zn", 0.8995, 0.6159, 0.6416], ["O", 0.8697, 0.573, 0.7029], ["O", 0.5561, 0.0165, 0.6234], ["O", 0.9877, 0.9334, 0.4931], ["Dy", 0.6901, 0.656, 0.6946], ["O", 0.9531, 0.7768, 0.6489], ["Dy", 0.9064, 0.3593, 0.6776], ["O", 0.4508, 0.7439, 0.8274], ["O", 0.4118, 0.622, 0.5026], ["O", 0.9508, 0.2237, 0.6408], ["O", 0.8974, 0.3691, 0.4638], ["O", 0.3197, 0.3793, 0.5638], ["O", 0.1574, 0.3111, 0.6513], ["Dy", 0.6252, 0.2086, 0.6415], ["Dy", 0.2092, 0.414, 0.8548], ["O", 0.4995, 0.8087, 0.5573], ["Zn", 0.5239, 0.0487, 0.5073], ["O", 0.3308, 0.529, 0.9545], ["Dy", 0.9439, 0.4067, 0.9068], ["Dy", 0.6798, 0.407, 0.8373], ["O", 0.0848, 0.2671, 0.5611], ["Dy", 0.3407, 0.7016, 0.5562], ["O", 0.0728, 0.543, 0.8824], ["O", 0.5599, 0.7607, 0.6584], ["O", 0.6536, 0.0938, 0.9687], ["O", 0.0255, 0.7661, 0.5701], ["Zn", 0.317, 0.6516, 0.8325], ["O", 0.0384, 0.5474, 0.628], ["O", 0.0645, 0.2907, 0.8693], ["Zn", 0.726, 0.4644, 0.5934], ["O", 0.3235, 0.2883, 0.8199], ["O", 0.5589, 0.943, 0.7487], ["Dy", 0.1617, 0.1835, 0.9187], ["Dy", 0.445, 0.4301, 0.6054], ["Dy", 0.2799, 0.1971, 0.5473], ["O", 0.1241, 0.745, 0.705], ["Dy", 0.5709, 0.7273, 0.5023], ["O", 0.2083, 0.3036, 0.4923], ["O", 0.47, 0.1927, 0.5267], ["O", 0.7703, 0.8663, 0.5783], ["O", 0.3444, 0.8021, 0.9037], ["Dy", 0.2507, 0.9048, 0.7078], ["O", 0.0571, 0.1281, 0.797], ["O", 0.7202, 0.6713, 0.7604], ["O", 0.8908, 0.8778, 0.9727], ["O", 0.8137, 0.3783, 0.5564], ["O", 0.6639, 0.0425, 0.5323], ["Zn", 0.4796, 0.7186, 0.8853], ["O", 0.3038, 0.3058, 0.9005], ["Dy", 0.5914, 0.9325, 0.6844], ["Dy", 0.943, 0.1565, 0.849], ["O", 0.3232, 0.7893, 0.7517], ["O", 0.625, 0.1186, 0.6976], ["O", 0.7435, 0.5914, 0.6282], ["O", 0.2974, 0.7951, 0.6551], ["Zn", 0.6728, 0.9952, 0.5874], ["O", 0.7824, 0.5692, 0.8364], ["O", 0.2562, 0.5206, 0.8021], ["O", 0.5503, 0.3044, 0.9461], ["Dy", 0.402, 0.416, 0.7762], ["O", 0.6487, 0.6029, 0.4575], ["Dy", 0.8164, 0.9476, 0.5173], ["O", 0.4544, 0.3055, 0.6626], ["Zn", 0.5106, 0.2726, 0.4766], ["O", 0.1112, 0.0371, 0.6973], ["Dy", 0.6722, 0.1903, 0.9075], ["O", 0.5405, 0.2966, 0.7466], ["O", 0.1899, 0.5742, 0.5534], ["O", 0.2688, 0.0953, 0.6042], ["O", 0.1662, 0.566, 0.4637], ["O", 0.9298, 0.9005, 0.7553], ["O", 0.0643, 0.0456, 0.8853], ["O", 0.5753, 0.581, 0.8865], ["O", 0.4765, 0.9209, 0.4753], ["O", 0.2421, 0.0398, 0.518], ["O", 0.8148, 0.5147, 0.9399], ["O", 0.5559, 0.0603, 0.885], ["Dy", 0.7758, 0.4967, 0.5056], ["Zn", 0.681, 0.9373, 0.8698], ["Dy", 0.2892, 0.4729, 0.5025], ["Dy", 0.238, 0.1533, 0.7867], ["O", 0.6037, 0.8242, 0.908], ["O", 0.0917, 0.1482, 0.4514], ["Dy", 0.1174, 0.1313, 0.6423], ["O", 0.9417, 0.5799, 0.4983], ["O", 0.814, 0.2949, 0.8768], ["O", 0.6028, 0.1434, 0.455], ["Dy", 0.1967, 0.654, 0.7583], ["Dy", 0.7238, 0.6673, 0.9124], ["Zn", 0.0473, 0.6403, 0.5344], ["Dy", 0.9452, 0.7629, 0.7161], ["Dy", 0.4415, 0.146, 0.7175], ["O", 0.631, 0.6523, 0.9733], ["O", 0.7984, 0.0894, 0.7749], ["Dy", 0.7414, 0.9107, 0.7676], ["O", 0.2431, 0.8371, 0.5837], ["O", 0.7486, 0.8376, 0.7033], ["O", 0.1247, 0.6471, 0.977], ["Dy", 0.0159, 0.2543, 0.4962], ["O", 0.4646, 0.6126, 0.602], ["O", 0.3256, 0.0307, 0.8302], ["O", 0.9124, 0.2503, 0.7247], ["Dy", 0.3755, 0.9469, 0.6164], ["Dy", 0.6243, 0.7185, 0.5961], ["O", 0.0921, 0.8023, 0.9009], ["Dy", 0.1522, 0.428, 0.5982], ["O", 0.3043, 0.2676, 0.7378], ["Dy", 0.4621, 0.9418, 0.9261], ["Dy", 0.1276, 0.7247, 0.63], ["O", 0.8648, 0.7667, 0.8832], ["O", 0.869, 0.1522, 0.5185]]}, "structure_after_r2scan": {"lattice_angstrom": [[11.81, 0.0, 0.0], [0.0, 11.81, 0.0], [0.0, 0.0, 33.978]], "sites_fractional": [["In", 0.0081, 0.9886, 0.4326], ["In", 0.226, 0.2474, 0.4302], ["In", 0.9859, 0.4981, 0.4439], ["In", 0.2418, 0.6958, 0.4471], ["In", 0.512, 0.005, 0.4216], ["In", 0.743, 0.2396, 0.4484], ["In", 0.5068, 0.4966, 0.4286], ["In", 0.7409, 0.7315, 0.4326], ["P", 0.1095, 0.385, 0.3903], ["P", 0.3649, 0.128, 0.3894], ["P", 0.135, 0.8542, 0.3962], ["P", 0.3708, 0.6234, 0.3912], ["P", 0.6357, 0.3642, 0.391], ["P", 0.8605, 0.115, 0.3961], ["P", 0.6276, 0.8632, 0.3864], ["P", 0.8788, 0.6213, 0.3923], ["In", 0.9915, 0.2428, 0.3515], ["In", 0.2414, 0.9918, 0.3487], ["In", 0.0019, 0.7502, 0.3486], ["In", 0.2451, 0.4967, 0.348], ["In", 0.5011, 0.2518, 0.3478], ["In", 0.7498, 0.0001, 0.3469], ["In", 0.4926, 0.7448, 0.3461], ["In", 0.75, 0.4974, 0.3481], ["P", 0.125, 0.125, 0.3041], ["P", 0.375, 0.375, 0.3041], ["P", 0.125, 0.625, 0.3041], ["P", 0.375, 0.875, 0.3041], ["P", 0.625, 0.125, 0.3041], ["P", 0.875, 0.375, 0.3041], ["P", 0.625, 0.625, 0.3041], ["P", 0.875, 0.875, 0.3041], ["In", 0.0, 0.0, 0.2607], ["In", 0.25, 0.25, 0.2607], ["In", 0.0, 0.5, 0.2607], ["In", 0.25, 0.75, 0.2607], ["In", 0.5, 0.0, 0.2607], ["In", 0.75, 0.25, 0.2607], ["In", 0.5, 0.5, 0.2607], ["In", 0.75, 0.75, 0.2607], ["P", 0.125, 0.375, 0.2172], ["P", 0.375, 0.125, 0.2172], ["P", 0.125, 0.875, 0.2172], ["P", 0.375, 0.625, 0.2172], ["P", 0.625, 0.375, 0.2172], ["P", 0.875, 0.125, 0.2172], ["P", 0.625, 0.875, 0.2172], ["P", 0.875, 0.625, 0.2172], ["In", 0.0, 0.25, 0.1738], ["In", 0.25, 0.0, 0.1738], ["In", 0.0, 0.75, 0.1738], ["In", 0.25, 0.5, 0.1738], ["In", 0.5, 0.25, 0.1738], ["In", 0.75, 0.0, 0.1738], ["In", 0.5, 0.75, 0.1738], ["In", 0.75, 0.5, 0.1738], ["P", 0.125, 0.125, 0.1303], ["P", 0.375, 0.375, 0.1303], ["P", 0.125, 0.625, 0.1303], ["P", 0.375, 0.875, 0.1303], ["P", 0.625, 0.125, 0.1303], ["P", 0.875, 0.375, 0.1303], ["P", 0.625, 0.625, 0.1303], ["P", 0.875, 0.875, 0.1303], ["In", 0.0013, 0.9992, 0.0876], ["In", 0.2549, 0.2503, 0.0863], ["In", 0.9957, 0.5012, 0.0862], ["In", 0.2501, 0.751, 0.0878], ["In", 0.5017, 0.9997, 0.0868], ["In", 0.7516, 0.2526, 0.0861], ["In", 0.5025, 0.4958, 0.0859], ["In", 0.7511, 0.7485, 0.087], ["P", 0.1264, 0.3771, 0.0437], ["P", 0.3891, 0.1311, 0.0416], ["P", 0.1269, 0.8765, 0.0438], ["P", 0.3777, 0.6295, 0.0449], ["P", 0.6331, 0.3784, 0.0392], ["P", 0.8793, 0.1241, 0.0435], ["P", 0.6319, 0.8781, 0.0438], ["P", 0.8684, 0.6245, 0.0407], ["In", 0.0284, 0.2251, 0.0035], ["In", 0.2622, 0.9975, 0.0036], ["In", 0.9905, 0.7617, 0.0017], ["In", 0.2247, 0.5324, 0.0053], ["In", 0.5446, 0.22, 0.9975], ["In", 0.7627, 0.9939, 0.9997], ["In", 0.5038, 0.7545, 0.0025], ["In", 0.7258, 0.5283, 0.9932], ["O", 0.9874, 0.2707, 0.9469], ["Dy", 0.6187, 0.236, 0.5394], ["O", 0.4777, 0.5379, 0.6847], ["O", 0.7663, 0.0139, 0.8779], ["Dy", 0.3661, 0.879, 0.7809], ["Dy", 0.1701, 0.8913, 0.8658], ["O", 0.6319, 0.3455, 0.4862], ["O", 0.6047, 0.848, 0.8127], ["O", 0.7143, 0.3687, 0.7798], ["Zn", 0.8771, 0.8677, 0.5982], ["O", 0.4838, 0.4868, 0.8015], ["Dy", 0.1701, 0.6295, 0.9169], ["O", 0.707, 0.8276, 0.4823], ["O", 0.9441, 0.0251, 0.585], ["O", 0.2516, 0.5134, 0.7243], ["Dy", 0.862, 0.2166, 0.5737], ["O", 0.1435, 0.1089, 0.978], ["Dy", 0.6729, 0.2334, 0.7369], ["Dy", 0.0864, 0.9406, 0.5454], ["Dy", 0.364, 0.1494, 0.8626], ["O", 0.634, 0.6067, 0.5417], ["Dy", 0.7893, 0.5339, 0.7687], ["O", 0.6961, 0.1579, 0.5957], ["O", 0.234, 0.513, 0.6398], ["Dy", 0.236, 0.3636, 0.6835], ["O", 0.394, 0.8873, 0.9799], ["Dy", 0.3244, 0.6464, 0.6814], ["O", 0.2605, 0.0067, 0.7477], ["O", 0.2655, 0.0238, 0.9047], ["O", 0.3875, 0.3842, 0.4559], ["Dy", 0.9645, 0.6633, 0.8472], ["Dy", 0.4034, 0.4095, 0.9118], ["Zn", 0.5078, 0.3867, 0.6977], ["O", 0.2012, 0.7989, 0.4953], ["O", 0.5074, 0.2744, 0.8652], ["O", 0.5425, 0.3491, 0.5885], ["Dy", 0.8939, 0.8905, 0.9061], ["Dy", 0.9145, 0.0771, 0.7364], ["O", 0.1371, 0.7367, 0.8212], ["O", 0.9509, 0.6122, 0.7834], ["O", 0.2782, 0.5254, 0.8759], ["O", 0.6593, 0.3351, 0.6757], ["O", 0.337, 0.9897, 0.6736], ["Zn", 0.2826, 0.9345, 0.4839], ["Dy", 0.5662, 0.6587, 0.8092], ["Zn", 0.8462, 0.6146, 0.6329], ["O", 0.8136, 0.5668, 0.6995], ["O", 0.5005, 0.0127, 0.6182], ["O", 0.9625, 0.987, 0.4927], ["Dy", 0.6273, 0.6468, 0.6888], ["O", 0.9173, 0.7662, 0.6416], ["Dy", 0.8392, 0.3749, 0.671], ["O", 0.3929, 0.7253, 0.8233], ["O", 0.3762, 0.6274, 0.4907], ["O", 0.9295, 0.2735, 0.6286], ["O", 0.8878, 0.3557, 0.4661], ["O", 0.2714, 0.3822, 0.5608], ["O", 0.1559, 0.2814, 0.6353], ["Dy", 0.5634, 0.209, 0.6375], ["Dy", 0.1623, 0.388, 0.8533], ["O", 0.4595, 0.8087, 0.5507], ["Zn", 0.4843, 0.0375, 0.5063], ["O", 0.2921, 0.508, 0.9514], ["Dy", 0.9026, 0.379, 0.9055], ["Dy", 0.6175, 0.3976, 0.8337], ["O", 0.0458, 0.2518, 0.5529], ["Dy", 0.3015, 0.7016, 0.5466], ["O", 0.0285, 0.5166, 0.8817], ["O", 0.4908, 0.7565, 0.654], ["O", 0.6598, 0.1065, 0.9679], ["O", 0.9828, 0.7817, 0.561], ["Zn", 0.2679, 0.6233, 0.8294], ["O", 0.9789, 0.5313, 0.6238], ["O", 0.0206, 0.2637, 0.867], ["Zn", 0.6545, 0.4757, 0.5847], ["O", 0.2739, 0.2648, 0.8169], ["O", 0.4941, 0.9527, 0.7424], ["Dy", 0.1206, 0.1562, 0.9154], ["Dy", 0.386, 0.4406, 0.6064], ["Dy", 0.2439, 0.1953, 0.5446], ["O", 0.064, 0.7465, 0.714], ["Dy", 0.546, 0.7284, 0.4989], ["O", 0.1837, 0.2928, 0.489], ["O", 0.4304, 0.1885, 0.5216], ["O", 0.7249, 0.8672, 0.577], ["O", 0.2924, 0.7717, 0.8995], ["Dy", 0.1811, 0.8956, 0.7022], ["O", 0.9998, 0.1158, 0.7908], ["O", 0.6544, 0.6539, 0.7541], ["O", 0.8793, 0.8806, 0.9706], ["O", 0.7631, 0.3784, 0.5566], ["O", 0.6235, 0.0421, 0.5318], ["Zn", 0.4257, 0.6785, 0.8812], ["O", 0.2603, 0.2769, 0.8972], ["Dy", 0.5325, 0.9278, 0.678], ["Dy", 0.8968, 0.1356, 0.8458], ["O", 0.2881, 0.7614, 0.7376], ["O", 0.5702, 0.114, 0.6922], ["O", 0.6875, 0.5919, 0.6258], ["O", 0.2254, 0.7864, 0.6509], ["Zn", 0.6317, 0.9977, 0.587], ["O", 0.7162, 0.5623, 0.8329], ["O", 0.1968, 0.496, 0.8013], ["O", 0.5136, 0.2835, 0.9432], ["Dy", 0.3427, 0.3972, 0.7734], ["O", 0.6315, 0.6007, 0.4574], ["Dy", 0.7852, 0.9602, 0.518], ["O", 0.4007, 0.3023, 0.6601], ["Zn", 0.4837, 0.262, 0.4691], ["O", 0.0469, 0.0328, 0.6881], ["Dy", 0.6309, 0.1717, 0.9041], ["O", 0.483, 0.2873, 0.743], ["O", 0.14, 0.5872, 0.5586], ["O", 0.1978, 0.0583, 0.5923], ["O", 0.142, 0.5595, 0.4672], ["O", 0.8659, 0.8994, 0.7452], ["O", 0.0196, 0.0196, 0.8803], ["O", 0.5247, 0.5423, 0.8854], ["O", 0.4393, 0.9181, 0.471], ["O", 0.2028, 0.0487, 0.5091], ["O", 0.7812, 0.4984, 0.9358], ["O", 0.5119, 0.0373, 0.8841], ["Dy", 0.7463, 0.4919, 0.5034], ["Zn", 0.6304, 0.9176, 0.863], ["Dy", 0.2661, 0.4565, 0.4995], ["Dy", 0.1823, 0.1334, 0.7837], ["O", 0.5527, 0.7889, 0.897], ["O", 0.0854, 0.1437, 0.4383], ["Dy", 0.0592, 0.1247, 0.632], ["O", 0.9059, 0.5846, 0.4931], ["O", 0.7727, 0.2719, 0.8744], ["O", 0.5827, 0.1364, 0.4548], ["Dy", 0.1342, 0.6408, 0.7605], ["Dy", 0.6784, 0.6387, 0.9051], ["Zn", 0.0134, 0.6502, 0.5269], ["Dy", 0.8873, 0.7594, 0.7068], ["Dy", 0.3897, 0.1232, 0.7173], ["O", 0.6176, 0.654, 0.9698], ["O", 0.7416, 0.0866, 0.7664], ["Dy", 0.682, 0.9132, 0.7596], ["O", 0.2037, 0.826, 0.5773], ["O", 0.684, 0.8288, 0.6975], ["O", 0.1073, 0.6466, 0.9777], ["Dy", 0.9972, 0.2113, 0.4895], ["O", 0.4179, 0.6076, 0.5877], ["O", 0.2786, 0.0067, 0.8247], ["O", 0.8543, 0.249, 0.7143], ["Dy", 0.3214, 0.9297, 0.6135], ["Dy", 0.567, 0.7186, 0.5937], ["O", 0.0463, 0.7761, 0.8954], ["Dy", 0.0949, 0.4113, 0.595], ["O", 0.2481, 0.2465, 0.7346], ["Dy", 0.4133, 0.9079, 0.9177], ["Dy", 0.0887, 0.7005, 0.6133], ["O", 0.8191, 0.7427, 0.8799], ["O", 0.8102, 0.1651, 0.5102]]}, "definitions": "The barrier for holes is the channel's valence edge less the insulator's, and that for electrons is the insulator's conduction edge less the channel's. By our own rule, the glass's valence edge passes over one filled level for every 20 anions, which in oxides usually puts it 0.2 to 0.7 eV under the highest, and with nitrogen can put it further. Its conduction edge passes over up to as many empty levels that are spread over fewer than ten atoms.", "run_times": ["r²SCAN and HSE06 on the channel's crystal in our DFT code (8 atoms): 28 s on 16 vCPUs (AMD EPYC).", "melt, quench and vibrations of the glass with PET-MAD, 6 runs (108 atoms): 1,653 to 3,353 s each on 4 vCPUs (AMD EPYC).", "r²SCAN relaxation of the glass in our DFT code, 6 runs (108 atoms): 165 to 461 s each on 16 vCPUs (AMD EPYC, Intel Xeon).", "levels of the glass in our DFT code, once with HSE06 and twice with dielectric-dependent PBE0, 6 runs (108 atoms): 249 to 679 s each on 16 vCPUs (AMD EPYC, Intel Xeon).", "melt and quench of the insulator on the channel with PET-MAD, 10 runs (244 atoms): 631 to 1,243 s each on 16 vCPUs (AMD EPYC, Intel Xeon).", "r²SCAN relaxation of the stack in our DFT code, 10 runs (244 atoms): 230 to 444 s each on 16 vCPUs (AMD EPYC, Intel Xeon)."]}